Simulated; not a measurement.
{"formula": "YInTeS", "space_group": "R3m", "property": "electric field gradients and quadrupole couplings", "method": {"name": "r²SCAN+rVV10", "program": "dft", "known_error": "In our tests on 74 crystals, 83 quadrupole couplings of various elements lay typically 10% from the measured ones, and within 25% four times in five, though small ones can be far off."}, "notes": ["The gradients are for atoms at rest. Vzz is the tensor's principal value of largest size. A coupling is the size of eQVzz/h, for the isotope's tabulated quadrupole moment Q (Stone, IAEA, INDC(NDS)-0833, 2021).", "Spin–orbit coupling is left out, which can move the gradients at and beside In and Te. In our tests it moved some heavy elements' by next to nothing, and Bi's in Bi₂Se₃ by over half.", "The remaining notes are on the crystal's structure and ground state.", "Without spin–orbit coupling, a narrow gap in r²SCAN+rVV10 of a compound of Sb, Te, Hg or Tl can be too wide as well as too narrow."], "values": {"sites": {"Y": {"Vzz_1e21_V_per_m2": 3.61, "asymmetry": 0.0}, "In": {"Vzz_1e21_V_per_m2": -4.21, "asymmetry": 0.0, "Vzz_axis": "along c", "isotope": "115In", "quadrupole_coupling_size_MHz": 78.6, "highest_NQR_line_MHz": 13.1}, "Te": {"Vzz_1e21_V_per_m2": 6.41, "asymmetry": 0.0}, "S": {"Vzz_1e21_V_per_m2": -0.022, "asymmetry": 0.0, "isotope": "33S", "quadrupole_coupling_size_MHz": 0.036, "highest_NQR_line_MHz": 0.018}}}, "structure": {"cell": {"a": 4.193, "c": 23.434}, "sites": [["Y", "3a", 0, 0, 0], ["In", "3a", 0, 0, 0.1602], ["Te", "3a", 0, 0, 0.5811], ["S", "3a", 0, 0, 0.3842]], "relaxed_in": "r²SCAN+rVV10", "starting_structure": "a calculated one from the Alexandria database"}, "ground_state": {"method": "r²SCAN+rVV10", "program": "dft", "energy_above_hull_meV_per_atom": 113, "magnetic_order": "none"}, "notes_on_the_results": {"notes": ["By Löwdin's projections, In's p orbital along the axis of Vzz holds 0.44 electrons, and the two across it 0.33 each on average. These counts move charge from anions to cations, so they compare only between sites with like neighbours, and to about 0.03 electron. In our tests an imbalance of under 0.2 electron followed the gradient poorly."]}, "run_times": {"this_property": ["r²SCAN+rVV10 single point with electric field gradients (4 atoms, 392 k-points): 11 s on 4 vCPUs (AMD EPYC).", "r²SCAN+rVV10 single point (4 atoms, 392 k-points): 12 s on 4 vCPUs (AMD EPYC).", "Together these used 92 vCPU-seconds."]}}